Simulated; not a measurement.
{"formula": "LaInS3", "space_group": "Pnma", "property": "point defect", "of": {"defect": "S vacancy", "site": ["S", "4c", 0.3491, 0.25, 0.5118]}, "method": {"name": "DD-RSH-CAM supercell at one k-point, with the atoms held where r²SCAN left them after a search in PBEsol, and corrected for its size", "program": "VASP 6.6.1, with our DFT code for the band gap and the permittivities, and pydefect 0.10.1 for the correction", "known_error": "Seven anion vacancies' levels were 0.2 eV from measured ones on average."}, "notes": ["Charges from +2 to 0 were calculated, in a supercell of 80 atoms whose images lie 11.4 Å apart. There, at one mean-value k-point, away from Γ, VASP relaxed nine defect structures with PBEsol, and then, with r²SCAN, the best at each charge that the defect held. A relaxation stops, often at its first step in the second functional, once it is predicted to gain under 4 meV more in the first or 8 meV in the second, and that gain is counted. One that runs out of steps may have up to 50 meV left. The size correction (after Kumagai and Oba) uses a static permittivity of 24 to 25 by axis. Of three sites it is on the one that is lowest at a charge of +2, by 0.07 and 0.92 eV in PBEsol. Its other charges were started only there, and on another site its levels may differ.", "VASP then ran DD-RSH-CAM on four of the defect's structures and on the perfect cell, with the atoms held. Those are the states that were stable in r²SCAN or might become so, and the hybrid hasn't tested any other charge. The valence-band top is the perfect cell's highest level, moved by r²SCAN's step from its k-point to the true top, and the gap of 2.0 eV is DD-RSH-CAM's by our DFT code. DD-RSH-CAM's share of exact exchange falls from 100% at short range to 12% at long range, which is the inverse of the crystal's electronic permittivity, and is half way between at 0.4 Å.", "Only the nearest neighbours are listed, so longer bonds may be left out.", "The remaining notes are on the crystal's structure and ground state.", "The gap in r²SCAN is typically 20 to 30% too narrow, by our tests."], "caution": "Some of these results are doubtful; see the notes after them.", "values": {"host_band_gap_eV": 1.96, "stable_charges": [2, 0], "further_charges_may_be_stable": true, "transition_levels": [{"charges": "+2/0", "above_valence_band_eV": 1.58, "below_conduction_band_eV": 0.38}]}, "structure": {"cell": {"a": 8.061, "b": 4.034, "c": 13.656}, "sites": [["La", "4c", 0.0942, 0.25, 0.1692], ["In", "4c", 0.3387, 0.25, 0.9414], ["S", "4c", 0.1824, 0.25, 0.783], ["S", "4c", 0.3491, 0.25, 0.5118], ["S", "4c", 0.4756, 0.25, 0.1151]], "relaxed_in": "r²SCAN", "starting_structure": "a calculated one from the Open Quantum Materials Database"}, "ground_state": {"method": "r²SCAN", "program": "our DFT code", "energy_above_hull_meV_per_atom": 20, "magnetic_order": "none"}, "notes_on_the_results": {"notes": ["As the Fermi level rises through the gap, the defect's charge goes from +2 to 0. (+2/0) lies 1.58 eV above the valence-band top and 0.38 eV below the conduction-band bottom. It takes more than one electron at once (negative U), and there the charge +1 lies 0.26 eV higher. No negative state was found to be stable in the gap.", "Counting from the valence-band top, the study from r²SCAN's energies, in HSE06's gap of 1.8 eV, has (+2/0) at 1.44 eV. That puts (+2/0) 0.35 eV below HSE06's conduction-band bottom.", "At a charge of +2, its 2 nearest In (at first 2.70 Å away) move about 0.3 Å outwards, its 3 nearest La (at first 2.98 to 3.17 Å away) move about 0.15 Å outwards, and its 2 nearest S (at first 3.18 Å away) move about 0.35 Å inwards. At a charge of 0, one In atom nearby moves 1.1 Å towards the site, and then has 4 S at 2.60 to 3.01 Å.", "Much of the conduction-band bottom lies on La, whose 4f levels r²SCAN misplaces, so the defect's levels are less sure than usual. No run was made at a negative charge, since the search stops where PBEsol shows no level of the defect's own for more electrons, so such a state isn't ruled out."]}, "run_times": {"this_property": ["Our DFT code, r²SCAN DFPT permittivity and Born charges with their ground state (20 atoms, 36 k-points, further k-points of its own for the field's response): 46 s on 16 vCPUs (AMD EPYC).", "Our DFT code, RPA@r²SCAN dielectric matrix at one q-point with its ground state (20 atoms, 2 k-points, 1,852 empty bands, 150 eV screening cutoff): 69 s on 16 vCPUs (AMD EPYC).", "Our DFT code, DD-RSH-CAM single point (20 atoms, 32 k-points): 1.9 min on 32 vCPUs (AMD EPYC).", "Our DFT code, DD-RSH-CAM's screened stand-in single point with band energies (20 atoms, 32 k-points, bands at 2 k-points): 3.1 min on 32 vCPUs (Intel Xeon).", "Our DFT code, r²SCAN single point (20 atoms, 24 k-points): 8 s on 4 vCPUs (AMD EPYC 9R45).", "Our DFT code, HSE06 single point with band energies (20 atoms, 32 k-points, bands at 2 k-points): 3.7 min on 32 vCPUs (Intel Xeon).", "Our DFT code, r²SCAN single point with band energies (20 atoms, 48 k-points, bands at 4 k-points): 32 s on 4 vCPUs (Intel Xeon Platinum 8488C).", "Our DFT code, r²SCAN DFPT Γ-point phonons, permittivity and Born charges with their ground state (20 atoms, 36 k-points, further k-points of its own for the field's response): 98 s on 16 vCPUs (AMD EPYC).", "pydefect, finite-size charge corrections, 17 runs: 1 to 7 s each on 4 vCPUs, summing to 46 s.", "Its runs, timed or not, include those on the perfect crystal, and the semilocal search for the defect's structures."]}}